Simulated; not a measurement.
{"formula": "BaNi2F8", "space_group": "C2", "property": "Bader charges", "method": {"name": "r²SCAN+U (U = 2.4 eV on Ni), with Bader's analysis of the density", "program": "our DFT code", "known_error": "In our tests on over 100 crystals, our DFT code's and VASP's mean charges of an element differed by 0.01 e in the median, and by about 0.3 e at most, in perchlorates, where our DFT code's match a calculation with all the electrons."}, "notes": ["A Bader charge is not an oxidation state: in a salt it's usually smaller, and in an alloy it also counts how the atoms share the space.", "Our own script averages the atoms' charges, and gives any maximum of the density on a bond between two like atoms of a non-metal or metalloid to those atoms.", "The remaining notes are on the crystal's structure and ground state.", "In our tests on five chlorides and bromides, the gap in r²SCAN with a U was up to 1.5 eV too narrow. We have tested no fluoride, whose gap may be several eV too narrow.", "r²SCAN+U can choose the wrong magnetic order, or give one to a crystal that really has none."], "caution": "The crystal's structure or ground state is in some doubt; see the notes after the results.", "values": {"mean_charges_e": {"Ba": 1.78, "Ni": 1.75, "F": -0.66}, "mean_basin_volumes_Å3": {"Ba": 24.4, "Ni": 7.1, "F": 13.5}}, "structure": {"cell": {"a": 12.466, "b": 4.83, "c": 5.303, "beta": 107.49}, "sites": [["Ba", "2a", 0, 0, 0], ["Ni", "4c", 0.2482, 0.0908, 0.7468], ["F", "4c", 0.1065, 0.2037, 0.663], ["F", "4c", 0.1078, 0.4793, 0.165], ["F", "4c", 0.2044, 0.7905, 0.903], ["F", "4c", 0.206, 0.9011, 0.3949]], "relaxed_in": "r²SCAN+U (U = 2.4 eV on Ni)", "starting_structure": "a calculated one from the Alexandria database"}, "ground_state": {"method": "r²SCAN+U", "program": "our DFT code", "energy_above_hull_meV_per_atom": 38, "magnetic_order": "ferromagnetic", "kind_of_order_is_decided_in_this_method": false}, "notes_on_the_results": {"notes": ["The basins leave out 4% of the cell, where the density is under 0.001 electrons per bohr³.", "The remaining notes are on the crystal's structure and ground state.", "The magnetic order is undecided, since the lowest states are too close to rank with confidence.", "The gap depends on the order: in r²SCAN+U and on the same k-points, another state, with opposed spins and no net moment, has a gap that is 0.17 eV wider."]}, "run_times": {"this_property": ["Our DFT code, r²SCAN+U single point with Bader charges (11 atoms, 384 k-points, spin-polarised): 62 s on 16 vCPUs (AMD EPYC)."]}}